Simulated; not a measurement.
{"formula": "La9In2Sn", "space_group": "P4/mmm", "property": "magnetic moments under pressure", "method": {"name": "r²SCAN, from cells of slightly less and more volume with the shape and atoms relaxed, at 0 K", "program": "dft", "known_error": "In our tests of r²SCAN on three strongly magnetic metals, the net moment's fall with pressure was within 12% of the measured one in two of them, but three times too small in YFe₂, and in 29 crystals whose d ln m/d ln V was 1 or more, another meta-GGA found no magnetic order in half, and typically differed by a factor of two in the rest."}, "notes": ["The values leave out spin–orbit coupling."], "caution": "The crystal's structure or ground state is in some doubt; see the notes after the results.", "values": {"log_moment_slope_with_log_volume": 9.21, "hydrostatic_bulk_modulus_GPa": 38.5}, "structure": {"cell": {"a": 5.071, "c": 15.211}, "sites": [["La", "1a", 0, 0, 0], ["La", "2e", 0, 0.5, 0.5], ["La", "2g", 0, 0, 0.3339], ["La", "4i", 0, 0.5, 0.1647], ["In", "2h", 0.5, 0.5, 0.3329], ["Sn", "1c", 0.5, 0.5, 0]], "relaxed_in": "r²SCAN", "starting_structure": "a calculated one from the Alexandria database"}, "ground_state": {"method": "r²SCAN", "program": "dft", "energy_above_hull_meV_per_atom": 2, "magnetic_order": "ferromagnetic", "kind_of_order_is_decided_in_this_method": false}, "notes_on_the_results": {"notes": ["With 2% less and more volume (steps of 0.02 in ln V), and the shape and atoms relaxed, in the same magnetic order, the pressure changes by +0.82 and −0.73 GPa, which is a bulk modulus of 38.5 GPa. Each 1% of volume changes a by 0.35% and c by 0.31%.", "The integral of the spin density's size, which is 0.23 μB per atom, changes by −14.89% when squeezed and by +21.95% when stretched, so d ln m/d ln V is 9.21. The net moment changes by −0.348 and +0.515 μB per formula unit.", "The remaining notes are on the crystal's structure and ground state.", "The magnetic order is undecided, since the lowest states are too close to rank with confidence. DFT often gives a metal weak moments that the real one lacks, so this one's may not be real."]}, "run_times": {"this_property": ["r²SCAN relaxation in a fixed cell, 5 runs (12 atoms, 256 k-points, spin-polarised): from 68 s (2 steps) to 1.8 min (3 steps) on 16 vCPUs (AMD EPYC), summing to 7.5 min."]}}